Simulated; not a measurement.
{"formula": "FePd3Cu2", "space_group": "P4/mmm", "property": "orbital make-up of the electronic states", "method": {"name": "r²SCAN, with Löwdin's projections of the states", "program": "our DFT code", "known_error": "In our tests on 61 crystals, our DFT code and VASP agreed within 0.05 eV on a centre and 1 point on a share nine times in ten, but another choice of orbitals often changes a share by 10 to 60% of itself, and typically moves a centre by 0.1 eV, or by 0.3 for an early metal's d and 0.7 for a metal's p."}, "notes": ["Our DFT code projects the states on free atoms' orbitals, made orthogonal by Löwdin's method, and our own script averages over energy, so counts and shares are approximate.", "A shell's centre is the mean energy of the middle 80% of its filled states, over all its element's atoms, and its marks are the means around their 10% and 90% points. Its count includes its share of the bonds, so a formally empty shell has one too.", "Energies are from the Fermi level, and states are counted down to −12 eV. A shell may have gaps between its marks, so its centre is a mean and needn't be a level. Weight in a distant band can pull a mark far out, and the centre too.", "Densities of states are of both spins, and are converged to about 5%, except beside narrow peaks and in dips. Those at the Fermi level are averaged over about 0.1 eV, so beside a steep edge they take in its tail.", "The rest of the states lies in shells that aren't named, such as most elements' outer s, or in no orbital, as between the atoms. Most metals' empty p shells aren't projected on, so their neighbours' counts and shares take in part of that weight.", "The remaining notes are on the crystal's structure and ground state.", "r²SCAN puts the magnetic metals Cr, Fe and Co too low in energy beside many of their compounds, so one that has been made can seem unstable, most of all where that element is among its competing phases.", "r²SCAN can give a metal moments that are too large, or that the real one lacks, and can choose the wrong order."], "caution": "The crystal's structure or ground state is in some doubt; see the notes after the results.", "values": {"filled_shells": {"Fe 3d": {"electrons_per_atom": 6.4, "centre_eV": -3.98, "lower_mark_eV": -5.7, "upper_mark_eV": -1.3}, "Pd 4d": {"electrons_per_atom": 9.4, "centre_eV": -3.14, "lower_mark_eV": -5.1, "upper_mark_eV": -1.1}, "Cu 3d": {"electrons_per_atom": 9.8, "centre_eV": -2.2, "lower_mark_eV": -4.0, "upper_mark_eV": -1.1}}, "states_at_the_fermi_level_per_eV_per_atom": 0.41, "mean_states_per_eV_per_atom_in_ranges_from_the_fermi_level": {"−1.5 to 0 eV": 1.25, "−0.3 to 0 eV": 0.36, "0 to 0.3 eV": 0.39, "0 to 1.5 eV": 0.61}, "shares_at_the_fermi_level_percent": {"Fe 3d": 40, "Pd 4d": 26, "Cu 3d": 9, "the rest": 26}, "states_at_the_fermi_level_per_eV_per_atom_of_its_element": {"Fe 3d": 0.98, "Pd 4d": 0.21, "Cu 3d": 0.11}}, "structure": {"cell": {"a": 3.042, "c": 8.718}, "sites": [["Fe", "1a", 0, 0, 0], ["Pd", "1d", 0.5, 0.5, 0.5], ["Pd", "2h", 0.5, 0.5, 0.1666], ["Cu", "2g", 0, 0, 0.3362]], "relaxed_in": "r²SCAN", "starting_structure": "a calculated one from the Alexandria database"}, "ground_state": {"method": "r²SCAN", "program": "our DFT code", "energy_above_hull_meV_per_atom": 9, "magnetic_order": "ferromagnetic"}, "notes_on_the_results": {"notes": ["Within 1.5 eV of the Fermi level the density of states, per eV and atom and averaged over about 0.1 eV, is highest (3.46) at the lower end of that range. Within 1.5 eV of the Fermi level it is lowest (0.32) at −0.15 eV.", "The remaining notes are on the crystal's structure and ground state.", "The crystal's relaxation moved far from the starting structure."]}, "run_times": {"this_property": ["Our DFT code, r²SCAN single point with density of states (6 atoms, 576 k-points, 3,872-point k-mesh for the density of states, spin-polarised): 29 s on 16 vCPUs (AMD EPYC)."]}}